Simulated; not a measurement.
{"formula": "Mn3Co20B6", "space_group": "Fm-3m", "property": "barrier to an atom's migration", "of": {"atom": "Co", "mechanism": "vacancy", "path": "the easiest"}, "method": {"name": "r²SCAN in a supercell, on paths from nudged elastic bands in the learned potential PET-OMat", "program": "The DFT code, with UPET 0.3.1 and ASE 3.30 for the paths", "known_error": ""}, "notes": ["The barrier is the least energy, above the lowest form of one isolated vacancy, at which the hops that were found join into an endless path. The energy to make the vacancy, its binding to other defects, and zero-point motion are left out.", "The supercell has 116 atoms and repeats every 10.4 Å, with the crystal's lattice held. The vacancy is neutral, since the crystal is a metal.", "The potential's own figures and the size corrections come from structures that the learned potential PET-OMat relaxed and DFT didn't. The potential was trained on PBE.", "Only hops between Co's own sites were tried, though in an alloy a path through another element's may be lower.", "Each energy has its own size correction, for the strain between the defect and its periodic copies, which the potential finds in a cell of 232 atoms.", "For such a defect a potential can be much farther from DFT than for a simple ion in a salt. PET-OMat takes no spins as input, and learned mostly from parallel ones.", "An element's sites are numbered in the order in which the structure lists them.", "The search follows a limited number of forms and hops, and can miss a lower path.", "Fixed settings of the search for hops, unless a run says otherwise: BFGS relaxes the defect's forms to 0.015 eV/Å or for 150 steps, whichever comes first. Each hop is first relaxed halfway along, in up to 5 of the roomiest ways past the atoms in between. Only hops that may bear on a barrier, and a few more, get a band, by one of those ways. Another way gets one only if its middle lies below that band's top, so a lower way can be missed. A band starts with 5 to 9 images between its ends, and has springs of 1 eV/Å² and the improved tangent. FIRE moves it to 0.3 eV/Å or for 25 steps, and then, with its top image climbing and looser limits for the others, to 0.04 eV/Å or for 80 steps. A band that passes a resting place is split there. A top image that hasn't settled is then moved on its own, by BFGS. A hop is given up if its ends relax to other places, if over 0.12 eV/Å is left on its top image, or if an atom jumps over 2.2 Å between images. In a larger cell BFGS relaxes each form and saddle to 0.01 eV/Å or for 110 steps, with a saddle kept from moving along its unstable mode, or along its band if none is found. It counts as lost there if its fastest atom's distance to one of its 4 nearest neighbours changes by over 0.3 Å. Any band still running 120 minutes into the search is stopped, and so is any relaxation at 180 minutes.", "Fixed settings of the denser bands in PET-OMat: up to 12 hops that still have no saddle, and may decide the easiest path or the barrier that was asked for, get such bands from two starts, and keep the lower. Those have 7 to 35 images between their ends, whatever number the run has set, and springs of 5 eV/Å². FIRE moves them whole for up to 250 steps, and only then do their top images climb, by BFGS. They are given up 220 minutes into the search, and in this potential the search's other two limits on time are 180 minutes longer than usual.", "Fixed settings of DFT's correction of a hop: it takes up to 10 quasi-Newton steps, which start from the potential's force constants and move no atom over 0.2 Å. They end once the next is predicted to change the energy by under 0.02 eV, or 0.06 after the last that is allowed, and that change is added. A saddle whose first forces reach 0.15 eV/Å (rms) is also tested by a step off it, if any step is left.", "The remaining notes are on the crystal's structure and ground state.", "r²SCAN puts the magnetic metals Cr, Fe and Co too low in energy beside many of their compounds, so one that has been made can seem unstable, most of all where that element is among its competing phases.", "r²SCAN can give a metal moments that are too large, or that the real one lacks, and can choose the wrong order."], "structure": {"cell": {"a": 10.435}, "sites": [["Mn", "4a", 0, 0, 0], ["Mn", "8c", 0.25, 0.25, 0.25], ["Co", "32f", 0.3833, 0.3833, 0.3833], ["Co", "48h", 0, 0.173, 0.173], ["B", "24e", 0.2702, 0, 0]], "relaxed_in": "r²SCAN", "starting_structure": "a calculated one from the Materials Project"}, "values": {"barrier_eV": 1.95, "path_crosses_the_crystal": "in all three directions", "hops_calculated_in_DFT": [{"between": "Co2 and Co2", "length_Å": 2.27, "direction": "along ⟨110⟩", "saddle_above_the_lowest_form_eV": 1.35}, {"between": "Co2 and Co2", "length_Å": 2.55, "direction": "along ⟨110⟩", "saddle_above_the_lowest_form_eV": 1.95}, {"between": "Co1 and Co2", "length_Å": 2.58, "saddle_above_the_lowest_form_eV": 2.0}], "neighbours_of_the_moving_atom": {"at_the_limiting_saddle": "1 B at 2.03 Å and 2 Co at 2.29 to 2.35 Å", "nearest_other_atom_there": "Mn at 2.46 Å", "nearest_B_there_had_they_not_moved": "1.87 Å", "nearest_B_when_it_is_on_its_lattice_site": "2 at 2.07 Å"}, "size_correction_in_the_barrier_eV": -0.03, "by_the_learned_potential_alone": {"barrier_eV": 1.63, "energies_along_the_limiting_hop_without_size_correction_eV": [0.33, 0.69, 1.34, 1.66, 1.36, 0.71, 0.34], "limiting_hop_bows_by_Å": 0.3}}, "ground_state": {"method": "r²SCAN", "program": "dft", "energy_above_hull_meV_per_atom": 44, "magnetic_order": "ferromagnetic"}, "notes_on_the_results": {"notes": ["As the potential relaxes it, without DFT, the vacancy is lowest at Co1. It is 0.33 eV higher at Co2.", "The supercell's net moment is 151.0 μB with the vacancy at rest, and 151.2 at the saddle, where the moving Co has 1.8. Each was started from one pattern of spins, and other states of the spins or orbitals, which weren't searched, could shift the barrier.", "On the potential's vacancy and saddle, r²SCAN found forces of 0.12 eV/Å (rms). Relaxing them in r²SCAN moved atoms by up to 0.08 Å. That took 1 step for the vacancy and 1 step for the saddle.", "Of 6 candidate hops, the potential has a finished band for 5. The search dropped 1 of the 6 beforehand, for lying over about 5 eV halfway or for sliding to another resting place. With no correction for the cell's size, it has the limiting hop's top at 1.66 eV. The lowest hops that this calculation left to the potential are one from Co1 to Co1, of 2.44 Å along ⟨100⟩, with its top at 0.74 eV; one from Co1 to Co1, of 3.44 Å along ⟨110⟩, at 2.05 eV.", "In the supercell the potential has 1.66 eV for the saddle that limits its own easiest path, and on the same structures, with no atom moved, a second potential, MACE-MPA-0, has 1.50 eV."]}, "run_times": {"this_property": ["The learned potential PET-OMat, relaxations and nudged elastic bands for a vacancy's hops, then single points of the smaller cell in MACE-MPA-0 (115 atoms, at least 5 paths, minima and saddles relaxed again with 231 atoms): 3.4 min on 16 vCPUs (AMD EPYC).", "The learned potential PET-OMat, finite-difference Hessian to precondition DFT's steps, 4 runs (115 atoms): 79 s to 2.4 min each on 4 vCPUs, summing to 7.6 min.", "r²SCAN single point, 8 runs (115 atoms, 54 k-points, spin-polarised): 6.2 to 21 min each on 16 vCPUs (AMD EPYC), summing to 97 min.", "Together these used 27 vCPU-hours."]}}